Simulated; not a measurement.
{"formula": "Sc2AuZn", "space_group": "P4/mmm", "property": "plasma frequency and Fermi velocity", "method": {"name": "r²SCAN", "program": "The DFT code and BoltzTraP2 26.3.1", "known_error": "In our tests on 28 metals, its plasma frequencies missed the measured ones by 13% in the median and were mostly too high, most of all in the magnets Fe and FeSn, at 1.7 and 2.6 times the measured."}, "notes": ["BoltzTraP2 interpolated the bands from 252 irreducible k-points. The sums over the Fermi surface are at 300 K, without spin–orbit coupling. The plasma frequency is Drude's, unscreened. All electrons are taken to have one mean free path λ, which isn't calculated. Correlations that make electrons heavier are left out."], "values": {"plasma_frequency_eV": 4.14, "rms_fermi_velocity_1e5_m_per_s": 4.84, "resistivity_times_mean_free_path_1e-16_ohm_m2": 14.4, "lowest_plasma_frequency_eV": 2.96, "highest_plasma_frequency_eV": 4.62, "resistivity_times_mean_free_path_along_best_axis_1e-16_ohm_m2": 11.6, "resistivity_times_mean_free_path_along_worst_axis_1e-16_ohm_m2": 28.5}, "structure": {"cell": {"a": 3.377, "c": 6.611}, "sites": [["Sc", "2g", 0, 0, 0.2535], ["Au", "1c", 0.5, 0.5, 0], ["Zn", "1d", 0.5, 0.5, 0.5]], "relaxed_in": "r²SCAN", "starting_structure": "a calculated one from the Open Quantum Materials Database"}, "ground_state": {"method": "r²SCAN", "program": "dft", "energy_above_hull_meV_per_atom": 6, "magnetic_order": "none"}, "notes_on_the_results": {"notes": ["The plasma frequency is 4.62 eV in the ab plane and 2.96 along c, with a root mean square of 4.14. On their own k-mesh, these sums have 0.53 states per eV and atom at the Fermi level.", "The resistivity times λ is 11.6 × 10⁻¹⁶ Ω m² in the ab plane and 28.5 along c, with a harmonic mean of 14.4.", "The remaining notes are on the crystal's structure and ground state.", "The crystal lies 6 meV per atom above another structure of this formula, one from OQMD in space group P4/mmm too but with its atoms arranged differently."]}, "run_times": {"this_property": ["r²SCAN single point with band energies, 3 runs (4 atoms, 576 k-points): from 9 s (bands at 105 k-points) to 19 s (bands at 320 k-points) on 4 vCPUs (AMD EPYC), summing to 39 s.", "BoltzTraP2, band interpolation and Boltzmann transport, 2 runs (4 atoms, 4 bands): 7 s (105 irreducible k-points) and 8 s (252 irreducible k-points) on 4 vCPUs (AMD EPYC).", "Together these used 3.6 vCPU-minutes."]}}